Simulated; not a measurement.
{"formula": "VAs", "space_group": "Cmcm", "property": "magnetic moments under pressure", "method": {"name": "r²SCAN, from cells of slightly less and more volume with the shape and atoms relaxed, at 0 K", "program": "dft", "known_error": "In our tests of r²SCAN on three strongly magnetic metals, the net moment's fall with pressure was within 12% of the measured one in two of them, but three times too small in YFe₂, and in 29 crystals whose d ln m/d ln V was 1 or more, another meta-GGA found no magnetic order in half, and typically differed by a factor of two in the rest."}, "notes": ["r²SCAN can give V, Cr or Mn moments that are too large, or that the real metal lacks, and may then make it far too soft. In one test, on ten metals in which a third or more of the atoms were of those elements and had at least 1 μB, three bulk moduli were 24 to 43% below the measured ones, and the rest within 18%.", "The remaining notes are on the crystal's structure and ground state.", "A non-collinear magnetic order, of which none was calculated, may be lower.", "r²SCAN can give a metal moments that are too large, or that the real one lacks, and can choose the wrong order.", "r²SCAN's large moments on V made several metals' volumes over 5% too large in our tests."], "caution": "The crystal's structure or ground state is in some doubt; see the notes after the results.", "values": {"log_moment_slope_with_log_volume": 1.44, "hydrostatic_bulk_modulus_GPa": 101}, "structure": {"cell": {"a": 3.453, "b": 6.127, "c": 6.186}, "sites": [["V", "4a", 0, 0, 0], ["As", "4c", 0, 0.3328, 0.25]], "relaxed_in": "r²SCAN", "starting_structure": "a calculated one from the Materials Project"}, "ground_state": {"method": "r²SCAN", "program": "dft", "energy_above_hull_meV_per_atom": 0, "magnetic_order": "antiferromagnetic"}, "notes_on_the_results": {"notes": ["With 2% less and more volume (steps of 0.02 in ln V), and the shape and atoms relaxed, in the same magnetic order, the pressure changes by +2.11 and −1.94 GPa, which is a bulk modulus of 101 GPa. Each 1% of volume changes a by 0.38%, b by 0.54% and c by 0.08%.", "The integral of the spin density's size, which is 0.97 μB per atom, changes by −2.88% when squeezed and by +2.87% when stretched, so d ln m/d ln V is 1.44.", "The remaining notes are on the crystal's structure and ground state.", "The crystal's relaxation moved far from the starting structure.", "The crystal's relaxation began in space group Pnma with 8 atoms in the primitive cell, and ended within 0.03 Å of the higher symmetry of space group Cmcm."]}, "run_times": {"this_property": ["r²SCAN relaxation in a fixed cell, 6 runs (8 atoms, 648 k-points, spin-polarised): from 24 s (1 step) to 45 s (3 steps) on 16 vCPUs (AMD EPYC), summing to 3.2 min."]}}